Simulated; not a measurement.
{"molecule": "SbCl2", "what": "The cross section and rate for the ionisation of antimony dichloride by electrons, with its polarisability, in the gas", "formula": "Cl2Sb", "about": "Each species is calculated as one molecule in vacuum, in its lowest form found. Molecules are chosen to fill series, and some have never been made.", "series": ["The ions of MCl2, in the gas", "The ions of SbClX, in the gas", "The ions of SbX2, in the gas", "The ions of SbH₂₋ₙClₙ, in the gas", "The ions of SbF₂₋ₙClₙ, in the gas", "The ions of SbClₙ, in the gas", "The ions of SbCl₂₋ₙBrₙ, in the gas"], "method": {"structure": "The lowest form found of the neutral, a doublet, from starts that the learned potential OrbMol-v2 proposed. It was relaxed in ωB97X-D3(BJ), in PySCF.", "cross_section": "The binary-encounter-Bethe (BEB) model of Kim and Rudd (Phys. Rev. A 50, 3954), a formula with no fitted constant, on the binding and kinetic energies of Hartree–Fock orbitals from PySCF 2.15.1. Those are in def2-TZVP. The level with the largest share (92%) of the orbital that ωB97X-D3(BJ)'s ion lacks is moved to ωB97M-V's vertical ionisation energy, as is any that lies above that, and the others keep Hartree–Fock's energies, which are often too deep. The rates depend strongly on those levels, so they're rougher than the peak. It's the total over all the ions that a collision gives, but leaves out excitation followed by autoionisation. Orbitals of like energies are listed together. Atoms beyond Ne have that basis uncontracted, and SBKJC core potentials, after Huo and Kim (Chem. Phys. Lett. 319, 576). Ionisation from those cores is left out.", "on_G₀W₀'s_levels": "The same sum, on ωB97X-D3(BJ)'s orbitals in that basis, with their binding energies from PySCF's G₀W₀ (density-fitted, by analytic continuation), and with no level moved. Each estimates a band of the photoelectron spectrum, without spin–orbit coupling, though beyond about 20 eV a real band often breaks up into satellites. Levels that DFT puts deeper than 40 eV only keep DFT's energies, and are marked so. A level's make-up is Löwdin's, in the free atoms' orbitals. Each spin has levels of its own, which only roughly stand for the ion's multiplets.", "dipole_and_polarisability": "ωB97M-V without its VV10 term, in PySCF, with all electrons in x2c-TZVPPall and diffuse functions. The polarisability is the electronic part alone, from the dipole in small static fields."}, "checks_against_measurements": ["On 13 measured peak cross sections of main-group molecules (etchants, CO2 and halides of Si, Ga, Ge and Sn), BEB on Hartree–Fock's levels is off by a mean of 1.54 Å² (20.6%), and it misses the limits that were set beforehand (20% in values, 50% in their differences, and 85% of those with the right sign). Its mean signed error is -9.8%, and its largest is 3.71 Å². Its differences between related molecules are 38% off, and 10 of the 11 that are clearly not zero have the right sign. On those 13, BEB on G₀W₀'s levels is off by 22.7%, and misses the limits too. On 7 more (alcohols, oxides of nitrogen and C2H2), which are too few to judge, the two are off by 12.5% and 20.6%, or 16.1% and 19.5% with a rough value for SiMe4.", "The rates, and the cross sections away from the peak, aren't checked.", "On 240 measured photoelectron bands up to 20 eV, of 50 small closed-shell molecules with no metal (matched in order), G₀W₀ is off by a mean of 0.24 eV (1.6%) and at most 1.0 eV, which passes the limit of 3% that was set beforehand. On 58 measured first bands of closed shells, many with heavy atoms, G₀W₀ is off by a mean of 0.15 eV (1.3%) and at most 0.5 eV, which passes the limit of 3% that was set beforehand. Radicals' aren't checked.", "On 16 measured polarisabilities (of hydrides, halides, three metallocenes and OsO4), ωB97M-V is off by a mean of 0.31 Å³ (3.6%), which passes the limit of 6% that was set beforehand, as do its trends. It had no case like this one, so this counts as unchecked."], "vertical_ionisation_energy_eV": {"ωB97M-V": 8.43, "PBE0-D3(BJ)": 8.41, "r²SCAN-D4": 8.38, "B2GP-PLYP-D3(BJ)": 8.34, "CCSD(T)": 8.33}, "Hartree–Fock_orbitals_[binding_eV,kinetic_eV,electrons]": [[9.0, 15.1, 1, "moved to the ionisation energy"], [11.3, 18.4, 1], [11.8, 20.2, 1], [12.4, 23.7, 3], [13.0, 22.0, 2], [13.7, 19.2, 3], [14.4, 20.8, 2], [18.6, 13.4, 1], [20.1, 12.2, 1], [29.3, 14.6, 2], [30.0, 13.0, 2]], "BEB_cross_section_Å²": {"10 eV": 0.238, "12 eV": 0.579, "15 eV": 1.99, "20 eV": 4.71, "30 eV": 8.04, "50 eV": 10.4, "70 eV": 10.5, "100 eV": 9.9, "200 eV": 7.43, "500 eV": 4.16, "1000 eV": 2.47}, "its_peak": {"eV": 63, "Å²": 10.6}, "BEB_rate_coefficient_for_Maxwellian_electrons_m³_per_s": {"kT = 2 eV": {"value": 3.9e-16, "with_the_methods'_highest_and_lowest_ionisation_energies": [3.9e-16, 4e-16]}, "kT = 3 eV": {"value": 2.8e-15, "with_the_methods'_highest_and_lowest_ionisation_energies": [2.8e-15, 2.9e-15]}, "kT = 5 eV": {"value": 1.7e-14, "with_the_methods'_highest_and_lowest_ionisation_energies": [1.7e-14, 1.7e-14]}, "kT = 10 eV": {"value": 8.2e-14, "with_the_methods'_highest_and_lowest_ionisation_energies": [8.2e-14, 8.3e-14]}}, "on_G₀W₀'s_levels": {"G₀W₀_levels_[binding_eV,kinetic_eV,electrons,make-up]": [[8.5, 15.4, 1, "75% Sb 5p, 23% Cl 3p"], [11.1, 20.2, 1, "62% Cl 3p"], [11.5, 21.1, 1, "71% Cl 3p"], [11.7, 23.9, 3, "99% Cl 3p"], [12.1, 23.3, 1, "100% Cl 3p"], [12.3, 20.2, 1, "87% Cl 3p"], [12.9, 18.8, 3, "76% Cl 3p"], [13.7, 20.8, 2, "80% Cl 3p"], [17.5, 12.9, 1, "55% Sb 5s, 32% Cl 3p"], [18.0, 12.4, 1, "60% Sb 5s, 25% Cl 3p"], [24.8, 14.8, 2, "91% Cl 3s"], [25.5, 12.8, 2, "80% Cl 3s"]], "BEB_cross_section_Å²": {"10 eV": 0.215, "12 eV": 0.627, "15 eV": 2.48, "20 eV": 5.47, "30 eV": 9.12, "50 eV": 11.5, "70 eV": 11.6, "100 eV": 10.8, "200 eV": 8.05, "500 eV": 4.49, "1000 eV": 2.66}, "its_peak": {"eV": 61, "Å²": 11.7}, "BEB_rate_coefficient_for_Maxwellian_electrons_m³_per_s": {"kT = 2 eV": 4.3e-16, "kT = 3 eV": 3.2e-15, "kT = 5 eV": 2e-14, "kT = 10 eV": 9.4e-14}, "agreement": "Its first level, at 8.53 eV, is 1% above ωB97M-V's vertical ionisation energy without its spin–orbit shift. Its peak is 10% above that on Hartree–Fock's levels, and its rate at kT = 3 eV is 16% above theirs."}, "in_ωB97M-V": {"dipole_moment_D": 2.51, "mean_polarisability_Å³": 10.4}, "atoms_in_ωB97X-D3(BJ)_Å": "Sb 0.000 0.000 0.000; Cl 1.160 -1.847 0.801; Cl -2.101 -0.572 0.812", "run_times": ["ωB97X-D3(BJ) relaxations of a neutral species, with its vibrations, and its single points in four functionals and with spin–orbit coupling, and its ions at that structure, its Hartree–Fock orbitals and its dipole in small fields, in PySCF (3 atoms): 182 s on 4 vCPUs (AMD EPYC).", "ωB97X-D3(BJ) single points of a neutral and its cation, with the neutral's Hartree–Fock orbitals and G0W0 levels, in PySCF (3 atoms): 38 s on 4 vCPUs (AMD EPYC)."]}